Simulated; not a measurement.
{"property": "core-level binding energies and their shifts (XPS)", "surface": "amorphous Si₃N₄ with 4.3 NH₂ and 4.3 NH per nm²", "species": "AcOH (acetic acid), adsorbed whole. No atom of it is within bonding distance of the surface. It donates 1 hydrogen bond and accepts 2 hydrogen bonds.", "structure_from": "r²SCAN+rVV10 in our DFT code relaxed it, after a search with a learned potential. It's the lowest structure found in which the adsorbate stays whole, and its reactions, which may lead lower, weren't searched for. In that functional it lies at -1.02 eV from the clean slab and the free adsorbate.", "series": ["Core levels after adsorption of the carboxylic acids, RCOOH, on amorphous Si₃N₄ with 4.3 NH₂ and 4.3 NH per nm², changing the group R", "Core levels after adsorption of AcOH on NHx-ended silicon nitride, changing its form and face"], "slab": "The slab was cut from a glass that learned NEP potentials quenched from the melt, and that r²SCAN+rVV10 relaxed to zero stress. Its lower part is held, and the cut bonds there are capped with H. The learned PET-MAD-S 1.6 annealed both the glass and the slab's top, and r²SCAN+rVV10 then chose among several forms. Here its cell has 31 Si, 46 N, 32 H, 2 C and 2 O in all, on 1.16 nm², which makes 0.86 of the added species per nm². This is one patch of 1.2 nm² of one glass, whose sites differ from each other and from other patches'. Its top has tetrahedra that share an edge, which may be unusually reactive. The clean face is metastable, as a rearranged form of a slab of 105 atoms lies about 2.9 eV lower in r²SCAN+rVV10.", "definition": "A binding energy is the energy that takes one electron out of that atom's core shell, with the other electrons relaxed and the nuclei held, as in the main line of an X-ray photoelectron spectrum (XPS). It counts from the clean face's vacuum level, with the substrate's own lines held where they are on the clean face, as spectra are aligned in practice. A measured spectrum counts from the sample's Fermi level, and so lies several eV lower, so it's the distances between the lines here, the substrate's included, that compare with one. A shift is this line less the other, so that a positive one is a higher binding energy. Its initial-state part is the change in the depth of the shell's Kohn–Sham level without a hole, and its final-state part is the rest, which is negative where the hole is better screened. Satellites, multiplets and vibrations are left out.", "method": "Plane-wave PAW DFT in VASP 6.6.1, in r²SCAN, HSE06 and PBEsol, all on that one structure, with a cutoff of 450 eV, real-space projectors, Gaussian smearing of 0.05 eV, the Γ point, and the Coulomb kernel cut off across the vacuum. The PAW files are Si_GW, N_GW, H, C and O. Each energy is the difference of two self-consistent total energies, with and without the hole (ΔSCF). The hole is spherical and has no spin, and the rest of the core is frozen. The runs have no spin. The electron leaves the slab. Our own classical correction turns the thin slab, with a hole in every cell, into a thick solid with one hole. It treats the hole as a charge in a layered dielectric (after Komsa and Pasquarello, Phys. Rev. Lett. 110, 095505, 2013), whose permittivity is the slab's own answer to a field in r²SCAN. With a hole the bands' fillings are held, with few or no empty bands, so VASP's warnings of too few bands and of their order are expected. The energy is minimised until a step gains under 3 meV, or for at most 16 steps (twice, if those still gain over 30), in PBEsol from the ground state's orbitals, and then in each other functional from the last one's. That aims at the state which grows out of the ground state, though where the hole pulls an empty level down, electrons can drift into it. Charges are Bader's, from critic2, and count the hole's own. They're only a rough guide to a shift, since a hole makes its atom's basin swell, and the border between two atoms of one element moves easily. So a species' gain of Bader electrons overstates what the hole draws from the slab, most of all where its atom is bonded to the surface. A bond here is a distance within about 0.4 Å of the sum of two covalent radii.", "scale": "The calculation gives only differences, so each functional is made to match one measured line of each element, which no shift depends on: O 1s at 539.9 eV in H2O gas (as given by Ozaki et al., 2016); C 1s at 290.84 eV in CH4 gas (as given by Wang and Chong, 2025); N 1s at 405.52 eV in NH3 gas (as given by Jana and Herbert, 2023); Si 2p3/2 at 107.1 eV in SiH4 gas (our estimate from the 107.3 eV that Ozaki et al., 2016 give for Si 2p, which we take for the doublet's centre).", "known_errors": "Our lab check was on OH, water and small molecules on oxides, half of them on TiO₂. r²SCAN missed 14 measured shifts between two lines of one element in one sample by 0.30 eV on average, or 11% of their mean size (HSE06 by 0.31 eV and PBEsol by 0.29 eV), and by 1.1 at most, and had the right sign in 14 of the 14 of 0.2 eV or more. It missed 4 distances between lines of unlike elements by 0.34 eV on average, or 0.16% (HSE06 by 0.26 eV and PBEsol by 0.53 eV), and by 0.5 at most. That met our own marks. It had no case like this one, with such a species on this sort of substrate, so these values' errors may be larger. On the molecules by which we chose the PAW files, r²SCAN's shifts differed on average from those of all-electron PySCF, whose whole core relaxes, by 0.03 eV for O (2%; 8 molecules; 0.05 eV in the final-state part alone), 0.05 eV for C (1%; 10 molecules; 0.03 eV in the final-state part alone), 0.04 eV for N (1%; 8 molecules; 0.02 eV in the final-state part alone) and 0.18 eV for Si (7%; 6 molecules; 0.11 eV in the final-state part alone). In tests on a few insulators and semiconductors, a line moved by 0.03 eV on average and 0.16 at most with the holes twice as far apart, at the same coverage (21 holes, in PBEsol); by 0.03 eV on average and 0.10 at most with a thicker slab (9 holes, in PBEsol); by 0.01 eV on average and 0.08 at most with a finer k-mesh (15 holes, in PBEsol); by 0.03 eV on average and 0.13 at most with a cutoff of 600 eV and exact projectors (9 holes, in r²SCAN). Between our thin slabs of one compound, the distance of the substrate's own lines from each other varies by up to about 0.4 eV (0.7 in SrTiO₃). No shift of a surface species from a free molecule was checked against measurements, and such a one also has the error of the face's vacuum level. The lines are for this coverage, and include the field of the species in the other cells. In three PBEsol tests outside metals, a quarter of the coverage moved a line by 0.14 to 0.37 eV, or 14 to 27% of the species' change to the vacuum level. A line also depends on its structure: bonds 0.02 Å shorter moved one molecule's Hf 4f by 0.22 eV.", "substrate": {"about": "Its own lines are of a hole on one atom near the clean slab's middle, which is only 5 Å under its outermost atoms, moved by their initial-state shifts to the mean of that element's atoms there.", "binding_energy_eV": {"Si 2p3/2": {"r²SCAN": 105.23, "HSE06": 105.27, "PBEsol": 105.11}, "N 1s": {"r²SCAN": 401.02, "HSE06": 401.07, "PBEsol": 401.17}}, "standard_deviation_of_those_atoms'_levels_in_r²SCAN_eV": {"Si": 0.29, "N": 0.36}, "electronic_permittivity_in_the_slab's_middle_in_r²SCAN": 4.1, "change_of_the_vacuum_level_from_the_clean_face's_in_r²SCAN_eV": 0.38}, "lines": [{"line": "O 1s", "atom": "O1", "which_is": "O in AcOH (which has no bond to the surface), bonded to H and C", "atoms_like_it_with_itself": 1, "bond_lengths_ang": {"H": [1.05], "C": [1.32]}, "hydrogen_bonds": ["accepted from N, 2.23 Å from the H", "donated to N, 1.56 Å from the H"], "height_over_the_clean_face's_outermost_heavy_atom_ang": 0.0, "binding_energy_eV": {"r²SCAN": 536.91, "HSE06": 536.88, "PBEsol": 536.89}, "shifts": [{"from": "free AcOH's O bonded to H and C", "eV": {"r²SCAN": -3.23, "HSE06": -3.27, "PBEsol": -3.25}, "initial-state_part_in_r²SCAN_eV": -1.4, "final-state_part_in_r²SCAN_eV": -1.83}], "in_r²SCAN": {"bader_charge_without_and_with_the_hole_e": [-1.28, -0.75], "species'_gain_of_bader_electrons_with_the_hole": 0.17, "correction_for_the_hole's_images_already_included_eV": 2.54}}, {"line": "C 1s", "atom": "C2", "which_is": "C in AcOH (which has no bond to the surface), bonded to 2 O and C", "atoms_like_it_with_itself": 1, "bond_lengths_ang": {"O": [1.22, 1.32], "C": [1.51]}, "height_over_the_clean_face's_outermost_heavy_atom_ang": 0.3, "rerun": "So r²SCAN and HSE06 were run again from r²SCAN's own ground state, which stops sooner, with less of that transfer, and those are the values here. Where a transfer is real, the first value may be the better one. PBEsol's correction for the images takes the new dipole too. At first r²SCAN gave 292.66 eV.", "doubt": "Its energy was slow to settle, probably as electrons drifted into a level that the hole pulls down. So every functional's value may include some or all of that transfer, and a measured line may be split, or lie higher. ", "binding_energy_eV": {"r²SCAN": 292.97, "HSE06": 293.19, "PBEsol": 292.79}, "shifts": [{"from": "free AcOH's C bonded to 2 O and C", "eV": {"r²SCAN": -2.29, "HSE06": -2.28, "PBEsol": -2.38}, "initial-state_part_in_r²SCAN_eV": -0.74, "final-state_part_in_r²SCAN_eV": -1.55}], "in_r²SCAN": {"bader_charge_without_and_with_the_hole_e": [1.63, 0.48], "species'_gain_of_bader_electrons_with_the_hole": 0.23, "correction_for_the_hole's_images_already_included_eV": 2.56}}, {"line": "O 1s", "atom": "O3", "which_is": "O in AcOH (which has no bond to the surface), bonded to C", "atoms_like_it_with_itself": 1, "bond_lengths_ang": {"C": [1.22]}, "hydrogen_bonds": ["accepted from N, 1.90 Å from the H"], "height_over_the_clean_face's_outermost_heavy_atom_ang": 0.5, "binding_energy_eV": {"r²SCAN": 535.91, "HSE06": 535.91, "PBEsol": 535.97}, "shifts": [{"from": "free AcOH's O bonded to C", "eV": {"r²SCAN": -2.27, "HSE06": -2.29, "PBEsol": -2.29}, "initial-state_part_in_r²SCAN_eV": -0.83, "final-state_part_in_r²SCAN_eV": -1.44}], "in_r²SCAN": {"bader_charge_without_and_with_the_hole_e": [-1.23, -0.69], "species'_gain_of_bader_electrons_with_the_hole": 0.14, "correction_for_the_hole's_images_already_included_eV": 2.6}}, {"line": "C 1s", "atom": "C4", "which_is": "C in AcOH (which has no bond to the surface), bonded to 3 H and C", "atoms_like_it_with_itself": 1, "bond_lengths_ang": {"H": [1.09, 1.09, 1.09], "C": [1.51]}, "height_over_the_clean_face's_outermost_heavy_atom_ang": 0.6, "binding_energy_eV": {"r²SCAN": 289.44, "HSE06": 289.49, "PBEsol": 289.37}, "shifts": [{"from": "free AcOH's C bonded to 3 H and C", "eV": {"r²SCAN": -2.13, "HSE06": -2.12, "PBEsol": -2.19}, "initial-state_part_in_r²SCAN_eV": -0.75, "final-state_part_in_r²SCAN_eV": -1.38}], "in_r²SCAN": {"bader_charge_without_and_with_the_hole_e": [-0.02, -1.12], "species'_gain_of_bader_electrons_with_the_hole": 0.11, "correction_for_the_hole's_images_already_included_eV": 2.62}}], "agreement_of_the_functionals": {"shifts_whose_sign_they_agree_on": 4, "shifts_whose_sign_they_disagree_on": 0, "their_mean_span": "0.06 eV, or 2% of the shifts' mean size"}, "structure": {"about": "In Å, with z along the outward normal. The atoms with lines are numbered, and the rest of the species and the slab's nearest atoms follow.", "cell_ang": [[10.728, 0.0, 0.0], [0.593, 10.854, 0.0], [0.0, 0.0, 21.0]], "atoms": ["O1 0.00 0.00 0.00", "C2 0.72 1.03 0.40", "O3 1.92 0.92 0.57", "C4 -0.02 2.33 0.60", "H -0.45 2.65 -0.35", "H 0.65 3.09 0.98", "H -0.85 2.17 1.30", "H -0.97 0.26 -0.29", "N -2.43 0.43 -0.84", "H 2.79 2.40 -0.24", "H -2.97 -0.11 -0.16", "H -2.77 1.38 -0.85", "H 1.34 -1.71 -0.48", "H 2.79 -0.95 -0.65", "N -0.90 3.45 -2.65", "H 1.10 -0.50 -2.29", "Si -2.49 -0.31 -2.45", "H -2.99 3.64 -0.15", "N 3.21 3.20 -0.71", "N -1.71 -1.84 -2.22", "N 2.27 -1.78 -0.88", "Si -1.79 4.83 -1.96", "H 1.88 4.57 -1.36", "N -3.08 4.28 -0.93", "Si 0.78 3.40 -3.17", "N 1.31 4.72 -2.18", "N -1.63 0.80 -3.50", "N 0.71 -0.76 -3.19", "H 3.80 3.68 -0.04", "H -2.36 -2.66 0.68", "H 4.66 0.78 -1.54"]}, "run_times": ["the ground state of a slab in VASP, in PBEsol and then r²SCAN and then HSE06, with its answer to a field (113 atoms): 852 s on 16 vCPUs (AMD EPYC).", "a core hole of a slab in VASP, in PBEsol and then r²SCAN and then HSE06, 4 runs (113 atoms): 392 to 772 s each on 16 vCPUs (AMD EPYC).", "a core hole of a slab in VASP, in r²SCAN and then HSE06 (113 atoms): 728 s on 16 vCPUs (Intel Xeon)."]}